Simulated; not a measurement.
{"formula": "AgGaGeO4", "space_group": "I-4", "property": "Bader charges", "method": {"name": "r²SCAN, with Bader's analysis of the density", "program": "our DFT code", "known_error": "In our tests on over 100 crystals, our DFT code's and VASP's mean charges of an element differed by 0.01 e in the median, and by about 0.3 e at most, in perchlorates, where our DFT code's match a calculation with all the electrons."}, "notes": ["A Bader charge is not an oxidation state: in a salt it's usually smaller, and in an alloy it also counts how the atoms share the space.", "Our own script averages the atoms' charges, and gives any maximum of the density on a bond between two like atoms of a non-metal or metalloid to those atoms.", "The remaining notes are on the crystal's structure and ground state.", "r²SCAN puts Cu's and Ag's filled d levels too high, so such a compound's gap is typically 0.8 to 1.5 eV too narrow, and can close."], "values": {"mean_charges_e": {"Ag": 0.68, "Ga": 1.99, "Ge": 2.47, "O": -1.28}, "mean_basin_volumes_Å3": {"Ag": 20.9, "Ga": 9.0, "Ge": 7.5, "O": 16.0}}, "structure": {"cell": {"a": 5.148, "c": 7.786}, "sites": [["Ag", "2a", 0, 0, 0], ["Ga", "2b", 0, 0, 0.5], ["Ge", "2c", 0, 0.5, 0.25], ["O", "8g", 0.1525, 0.2603, 0.3738]], "relaxed_in": "r²SCAN", "starting_structure": "a calculated one from the Alexandria database"}, "ground_state": {"method": "r²SCAN", "program": "our DFT code", "energy_above_hull_meV_per_atom": 67, "magnetic_order": "none"}, "run_times": {"this_property": ["Our DFT code, r²SCAN single point with Bader charges (7 atoms, 7×7×7 k-mesh): 9 s on 4 vCPUs (AMD EPYC)."]}}